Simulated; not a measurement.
{"material": "amorphous Si₆₇Li₃₃ oxide", "nominal_atomic_percent": {"Li": 13.17, "O": 60.08, "Si": 26.75}, "how_its_cells_were_made": "The learned potential PET-MAD-S 1.6 cooled 6 melts of about 99 atoms (starting temperature 4000 to 4400 K) at 110 to 120 K/ps, with its pressure corrected to DFT's, to 45% of their starting temperature, and then to 300 K in a few ps. VASP, in r²SCAN+rVV10 without spin, then relaxed each glass's atoms and volume at 0 K. Springs kept the hot anions from pairing. So fast a quench leaves more disorder than a real glass has, and the composition may really crystallise or unmix.", "cell": "Number 5 of 6. One cell's values scatter about the glass's.", "atoms_in_the_cell": {"Li": 14, "O": 61, "Si": 27}, "structure": {"method": "A learned potential's quench, last relaxed in r²SCAN+rVV10 by our DFT code.", "cubic_cell_side_angstrom": 10.852, "positions_angstrom": {"Li": [[1.71, 6.59, 6.34], [10.38, 2.66, 5.66], [1.07, 5.19, 1.4], [10.07, 5.01, 6.65], [10.75, 9.09, 6.86], [8.66, 3.58, 4.24], [3.5, 3.39, 4.42], [0.8, 4.43, 3.99], [3.57, 5.8, 3.47], [4.52, 2.13, 7.1], [8.9, 5.89, 2.9], [6.21, 6.06, 2.14], [5.15, 8.91, 2.72], [4.17, 4.99, 7.02]], "O": [[6.61, 2.1, 6.73], [2.05, 6.61, 4.44], [5.2, 10.76, 10.66], [9.54, 1.9, 1.49], [7.38, 3.79, 8.52], [2.95, 6.38, 7.8], [6.16, 6.96, 7.67], [6.42, 8.49, 9.74], [6.66, 9.32, 1.34], [1.65, 5.4, 9.99], [10.22, 5.24, 8.71], [2.0, 6.91, 1.76], [0.75, 4.23, 5.99], [5.97, 10.64, 7.43], [1.35, 10.16, 5.32], [10.8, 3.7, 10.78], [2.77, 1.36, 4.32], [1.23, 1.68, 6.44], [9.43, 1.79, 9.7], [9.8, 9.52, 5.25], [10.05, 10.04, 9.43], [10.77, 7.31, 7.25], [3.97, 4.44, 9.02], [3.26, 3.36, 6.49], [10.72, 7.59, 9.98], [10.38, 2.83, 3.8], [7.41, 8.52, 5.92], [4.15, 1.8, 9.15], [8.12, 9.15, 3.37], [3.04, 3.24, 0.28], [1.24, 3.33, 8.42], [6.25, 4.55, 6.28], [2.38, 4.1, 2.74], [3.89, 1.84, 2.2], [2.46, 10.48, 2.45], [8.21, 3.79, 0.15], [3.36, 8.86, 0.67], [6.73, 5.82, 10.02], [7.51, 4.98, 3.9], [10.65, 0.25, 3.29], [3.77, 6.57, 10.52], [4.61, 7.05, 2.18], [3.78, 9.97, 8.64], [0.78, 9.55, 0.65], [7.65, 10.8, 10.17], [5.77, 6.72, 5.03], [8.51, 0.41, 7.7], [3.57, 0.31, 6.47], [0.49, 8.51, 3.35], [4.7, 8.68, 6.36], [2.61, 0.33, 10.69], [10.8, 5.9, 2.92], [7.8, 6.95, 1.89], [5.71, 3.41, 10.59], [4.85, 4.53, 4.03], [7.62, 0.14, 5.27], [1.23, 1.97, 1.83], [8.52, 7.26, 8.7], [9.17, 8.97, 0.87], [8.79, 3.58, 6.23], [4.83, 10.49, 3.62]], "Si": [[3.92, 0.28, 9.77], [8.91, 0.33, 9.27], [7.36, 3.56, 6.92], [10.7, 1.77, 2.66], [10.38, 9.01, 10.68], [6.02, 7.72, 6.24], [3.65, 0.53, 3.15], [1.11, 6.98, 3.22], [9.47, 2.77, 0.14], [6.96, 7.12, 9.07], [6.14, 5.12, 4.71], [7.2, 0.59, 6.76], [6.48, 9.82, 10.67], [0.55, 4.37, 9.43], [8.19, 9.51, 4.91], [1.7, 3.27, 6.83], [2.21, 0.65, 5.65], [0.19, 9.83, 4.18], [4.49, 10.03, 7.19], [4.2, 3.21, 10.03], [2.63, 2.83, 1.82], [10.1, 6.9, 8.63], [7.0, 4.22, 10.02], [7.98, 8.49, 1.87], [3.07, 5.83, 9.27], [3.46, 7.29, 1.1], [2.27, 10.02, 0.93]]}}, "density": {"method": "The volume that VASP's r²SCAN+rVV10 gave after the learned potential's quench.", "known_error": "It was 4% from the measured density (root mean square) in 45 oxide glasses and dense films.", "g_per_cm3": 2.38}, "thermal_conductivity": {"method": "Calculated by the harmonic theory of Allen and Feldman, in r²SCAN+rVV10 without spin, by our plane-wave PAW DFT code. That relaxed the cell's atoms again at its volume, to 0.003 eV/Å, and found its force constants by perturbation theory, at 500 eV and Γ. They were interpolated to 4×4×4 wavevectors, with the long-ranged forces of the Born charges. A mode's diffusivity sums its couplings to the others by the heat flux, and we gave that sum's delta function a Gaussian's standard deviation of 1.4 meV, which is four spacings of the lower half of the modes. The modes have Bose–Einstein statistics, and the structure is frozen at every temperature. Anharmonicity, the long free paths of sound waves, any electrons' heat and a film's interfaces are left out.", "known_error": "It usually reads low, and it failed its check on films. For about 55 bulk oxide glasses at room temperature, it gave a median 0.8 of the measured value, and 0.65 to 1.1 for eight in ten. About a quarter of those were measured as diffusivities, which we multiplied by our own heat capacities. For 19 oxide and nitride films the median was 0.8 too, but that range was 0.5 to 1.6, and it predicted the changes between one laboratory's films no better than assuming none. In–Zn and In–Ga–Zn oxides read 0.45 to 0.75, and no oxide of Hf or Zr could be checked. Other temperatures are nearly unchecked, and the cold values can be much lower still, as Si₃N₄'s was at 100 K.", "cautions": ["Some of these results are doubtful; see the notes after them."], "at_300_k_w_per_m_k": 1.04, "along_x_y_and_z_at_300_k_w_per_m_k": [0.992, 1.09, 1.05], "by_temperature_w_per_m_k": {"100 K": 0.499, "150 K": 0.71, "200 K": 0.859, "250 K": 0.966, "300 K": 1.04, "400 K": 1.15, "500 K": 1.22, "600 K": 1.26}, "notes_on_the_results": {"cautions": ["In this cell, some interpolated modes away from Γ are imaginary, and are left out."]}}, "dielectric_response": {"method": "Perturbation theory in r²SCAN+rVV10 by our DFT code, on a shifted 2×2×2 mesh, with the ions' part from the harmonic modes at Γ. One soft mode can dominate that part in a cell.", "known_error": "These weren't themselves checked against measurements. In 356 oxide cells both constants were a median 2% above those of a method in VASP, whose static constant erred by about 25% against measured oxides. That one was 1.6 to 1.8 times too high for five of nine films with much La or Zr, and only 0.4 to 0.6 of the four highest measured constants, those of Nb₂O₅, SrTa₂O₆, LaLuO₃ and a bismuth borate.", "electronic_dielectric_constant": 2.34, "static_dielectric_constant": 5.69, "mean_born_charges_e": {"Li": 1.05, "O": -1.64, "Si": 3.17}}, "run_times": ["r²SCAN+rVV10 relaxation, perturbation theory with a field and Allen–Feldman sums in our DFT code (102 atoms): 408 s on 16 vCPUs (AMD EPYC)."]}